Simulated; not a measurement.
{"formula": "Zr4AuGa", "space_group": "P4/mcc", "property": "orbital make-up of the electronic states", "method": {"name": "r²SCAN, with Löwdin's projections of the states", "program": "our DFT code", "known_error": "In our tests on 61 crystals, our DFT code and VASP agreed within 0.05 eV on a centre and 1 point on a share nine times in ten, but another choice of orbitals often changes a share by 10 to 60% of itself, and typically moves a centre by 0.1 eV, or by 0.3 for an early metal's d and 0.7 for a metal's p."}, "notes": ["Our DFT code projects the states on free atoms' orbitals, made orthogonal by Löwdin's method, and our own script averages over energy, so counts and shares are approximate.", "A shell's centre is the mean energy of the middle 80% of its filled states, over all its element's atoms, and its marks are the means around their 10% and 90% points. Its count includes its share of the bonds, so a formally empty shell has one too.", "Energies are from the Fermi level, and states are counted down to −12 eV, or −17 for Zr 4d, Ga 4s and Ga 4p. A shell may have gaps between its marks, so its centre is a mean and needn't be a level. Weight in a distant band can pull a mark far out, and the centre too.", "Densities of states are of both spins, and are converged to about 5%, except beside narrow peaks and in dips. Those at the Fermi level are averaged over about 0.1 eV, so beside a steep edge they take in its tail.", "The rest of the states lies in shells that aren't named, such as most elements' outer s, or in no orbital, as between the atoms. Most metals' empty p shells aren't projected on, so their neighbours' counts and shares take in part of that weight.", "These states are calculated without spin–orbit coupling, which would split Au 5d."], "structure": {"cell": {"a": 6.777, "c": 5.432}, "sites": [["Zr", "8m", 0.1579, 0.3486, 0], ["Au", "2a", 0, 0, 0.25], ["Ga", "2c", 0.5, 0.5, 0.25]], "relaxed_in": "r²SCAN", "starting_structure": "a calculated one from the Alexandria database"}, "values": {"filled_shells": {"Zr 4d": {"electrons_per_atom": 3.1, "centre_eV": -1.19, "lower_mark_eV": -4.4, "upper_mark_eV": -0.2}, "Au 5d": {"electrons_per_atom": 9.4, "centre_eV": -5.62, "lower_mark_eV": -6.7, "upper_mark_eV": -4.3}, "Ga 4s": {"electrons_per_atom": 1.1, "centre_eV": -6.43, "lower_mark_eV": -8.1, "upper_mark_eV": -2.8}, "Ga 4p": {"electrons_per_atom": 2.5, "centre_eV": -2.1, "lower_mark_eV": -5.5, "upper_mark_eV": -0.4}}, "states_at_the_fermi_level_per_eV_per_atom": 1.12, "mean_states_per_eV_per_atom_in_ranges_from_the_fermi_level": {"−1.5 to 0 eV": 1.21, "−0.3 to 0 eV": 1.21, "0 to 0.3 eV": 0.99, "0 to 1.5 eV": 0.75}, "shares_at_the_fermi_level_percent": {"Zr 4d": 79, "Ga 4p": 5, "Au 5d": 2, "Ga 4s": 1, "the rest": 13}, "states_at_the_fermi_level_per_eV_per_atom_of_its_element": {"Zr 4d": 1.32, "Au 5d": 0.12, "Ga 4s": 0.053, "Ga 4p": 0.37}}, "ground_state": {"method": "r²SCAN", "program": "our DFT code", "energy_above_hull_meV_per_atom": 41, "magnetic_order": "none"}, "notes_on_the_results": {"notes": ["Within 1.5 eV of the Fermi level the density of states, per eV and atom and averaged over about 0.1 eV, is highest (1.74) at −0.50 eV. It stays above half of that from −1.23 to +0.23 eV. Within 1.5 eV of the Fermi level it is lowest (0.47) at +0.65 eV."]}, "run_times": {"this_property": ["Our DFT code, r²SCAN single point with density of states (12 atoms, 252 k-points, 1,200-point k-mesh for the density of states): 48 s on 16 vCPUs (Intel Xeon)."]}}